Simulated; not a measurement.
{"material": "amorphous SiO₂/largely crystalline HfO₂ with an oxide layer of 75% Sm and 25% P", "family": "dipole layers between amorphous silica and largely crystalline hafnia", "design": {"dopant": "Sm", "codopant": "P", "share": 25}, "added_cations_1e14_per_cm2": {"P": 1.81, "Sm": 5.44}, "method": "Learned potentials made this structure. NEP89 quenched the two films, and PET-MAD relaxed them, and then, with every mass set to 25 u, melted the middle of the stack at 5000 K, held it at 3200 K for 4.5 ps, cooled it to 1400 K in 9 ps and then to 100 K, and relaxed it. r²SCAN in our DFT code at 500 eV (PAW, Γ point, dipole correction) then relaxed it for up to 12 steps, towards 0.12 eV/Å. Atoms tagged 0 stayed where the potentials put them, and those tagged 2 moved as one body. The undoped stacks' and crystalline oxides' values were calculated beforehand in our DFT code, with the same PAW files. A threshold shift is the vacuum step of a blank, which is the same stack with a layer of HfO₂, less this stack's. The learned potential is poor for open 4f shells, so it melted Y in place of Sm, and only the DFT relaxation tells the two apart. There Sm is trivalent, with its 4f electrons held in the core, so their levels are left out of the gap. In trials with P alone, no chain of bonds joined the silica to the hafnia in 3 of 16 cells. The shift of such a cell is that of two separate faces with the oxide between them, and not of a bonded gate stack.", "check_against_measurements": "This method missed its check: for six elements, differences between mean shifts were 0.32 V off, where 0.25 was allowed and predicting no change gives 0.44. That supports a large change's direction, and not its size. The other quantities are unchecked. No measured shift was compared for P. No measured shift was compared for Sm.", "limits": "There is no silicon channel, gate metal or fixed charge, and the layer was put at the interface by hand. The potentials have no explicit long-range electrostatics. PET-MAD's energies favour large dipoles more than r²SCAN's do, so it probably exaggerates differences between layers. The slab's free faces can set its gap. The melt's height is fixed by an assumed volume for each oxide, which the added thickness mostly repeats.", "note": "This is one small glass. Its step scatters from glass to glass by 0.6 to 1.2 V, depending on the layer, so only the mean of many is a prediction. A state's shares are as our DFT code divides it among the atoms, and another division would give other shares.", "caution": "Some of these results are doubtful; see the notes after them.", "zero_of_the_shifts": "The blank only adds HfO₂ to HfO₂, which should shift nothing, yet its vacuum step lies 0.26 ± 0.05 V from that of the stack with no layer, for an unknown cause. So the zero of these shifts is unsure by about that much, and those from the blank were mostly more negative than the measured ones.", "threshold_shift_of_all_cells_V": {"mean": -0.531, "standard_error": 0.08, "cells": 126, "mean_from_the_stack_with_no_layer": -0.278}, "r2SCAN": {"vacuum_step_hafnia_less_silica_eV": -1.332, "slab_gap_eV": 4.384, "highest_filled_state_shares": {"O": 0.94, "Si": 0.0, "Hf": 0.04, "Sm": 0.01, "P": 0.0}, "lowest_empty_state_shares": {"O": 0.4, "Si": 0.0, "Hf": 0.55, "Sm": 0.04, "P": 0.0}, "threshold_shift_V": 0.367, "largest_force_left_eV_per_angstrom": 0.335, "dopants": {"P": {"effective_coordination_number": 3.95, "oxygen_bond_angstrom": 1.537, "share_of_its_oxygens_on_Si": 0.25, "share_of_its_oxygens_on_Hf": 0.25}, "Sm": {"effective_coordination_number": 5.7, "oxygen_bond_angstrom": 2.36, "share_of_its_oxygens_on_Si": 0.34, "share_of_its_oxygens_on_Hf": 0.62}}, "Si_O_Si_bridges": 41, "oxygens_on_one_Si": 14, "O_O_bonds": 0}, "HSE06_on_that_structure": {"vacuum_step_hafnia_less_silica_eV": -1.468, "slab_gap_eV": 5.419}, "structure_from_the_learned_potentials": {"cell_angstrom": [10.5, 10.5, 29.0], "elements": "O Si Si Si O O O Si O O O O O O O Si O O Si Si O O Si O O Si O O Si O Si O Si O Si O O O Si O O O O O Si Si O O O Si O O O O Si O O Si O O O O O Si O Si O Si Si Si O O O O Hf O O O Hf Hf O Hf O Hf Hf O O Hf O O O O Hf O O O O Hf Hf O O O Hf O O Hf O O O O Hf O Hf Hf O O Hf Hf Hf O O O O O O O O O Hf O O Hf Hf Hf Hf O O O O Hf O O O O Sm O O O O P Sm O O P Sm Sm O Sm O O O O O O Sm O", "tags": "0001010110010101001110110111000101111000000100001001010101111010110001011212121111122222121211121222222211212221121212112122121111212212112221111111111111111111111111", "positions_angstrom": [[7.743, 0.365, 5.358], [9.655, 6.299, 7.977], [7.18, 1.645, 6.233], [8.147, 7.083, 10.617], [1.966, 5.513, 5.56], [2.675, 4.252, 9.343], [10.245, 7.582, 7.192], [2.63, 9.181, 10.104], [2.234, 0.158, 10.612], [6.762, 8.245, 5.164], [7.498, 1.3, 7.811], [10.266, 1.261, 10.757], [8.402, 5.485, 7.326], [4.696, 10.137, 13.968], [0.429, 5.288, 7.898], [9.7, 1.491, 12.271], [3.124, 0.401, 6.584], [3.268, 7.054, 7.322], [10.265, 9.455, 17.121], [3.996, 5.716, 12.817], [6.664, 7.659, 10.19], [9.973, 4.476, 5.606], [5.099, 7.414, 10.557], [8.668, 8.451, 11.408], [5.882, 6.712, 7.151], [1.807, 7.944, 12.805], [2.284, 9.354, 13.537], [7.348, 10.301, 9.918], [1.796, 0.036, 7.454], [5.55, 1.588, 6.034], [4.544, 6.226, 7.909], [0.352, 7.624, 13.467], [3.195, 3.532, 8.001], [9.152, 6.873, 9.377], [2.196, 4.136, 10.874], [8.164, 5.797, 11.517], [1.895, 2.541, 10.87], [1.057, 1.199, 8.349], [6.973, 10.341, 8.36], [4.412, 6.795, 5.024], [4.245, 4.676, 7.527], [9.366, 8.758, 5.172], [4.045, 2.17, 8.11], [2.741, 6.691, 13.229], [7.913, 9.271, 5.753], [8.308, 4.665, 5.929], [7.144, 5.593, 5.125], [2.264, 9.379, 8.5], [3.442, 4.535, 11.851], [2.872, 6.86, 5.745], [5.365, 10.351, 8.002], [4.595, 6.33, 9.492], [7.734, 9.245, 7.401], [4.198, 8.759, 10.312], [6.051, 6.814, 5.539], [2.804, 0.936, 15.375], [7.751, 3.126, 5.903], [7.714, 9.756, 11.368], [0.111, 1.058, 13.56], [3.45, 8.982, 15.902], [0.276, 10.222, 15.803], [1.903, 3.441, 6.989], [1.828, 8.192, 11.167], [0.908, 4.65, 6.466], [4.747, 5.104, 14.1], [3.222, 10.008, 14.681], [0.64, 10.018, 6.483], [0.274, 8.526, 5.992], [4.538, 0.976, 7.152], [1.244, 1.317, 10.053], [1.712, 7.989, 5.354], [8.625, 0.224, 12.327], [0.608, 2.424, 17.698], [2.15, 5.752, 22.155], [10.089, 2.089, 19.445], [10.123, 2.256, 21.948], [8.804, 1.77, 15.708], [2.151, 9.252, 22.157], [4.69, 2.376, 19.942], [5.143, 5.761, 19.813], [8.968, 2.875, 12.626], [10.344, 5.656, 19.767], [2.707, 6.33, 16.084], [3.617, 9.251, 23.555], [6.281, 0.508, 22.453], [7.396, 2.259, 22.156], [4.868, 5.757, 21.971], [6.281, 7.506, 22.453], [0.386, 3.815, 14.919], [4.912, 0.505, 23.928], [6.819, 4.004, 16.498], [7.727, 4.008, 23.972], [1.108, 9.286, 19.699], [8.294, 1.762, 18.575], [3.138, 1.827, 18.814], [7.394, 9.257, 22.158], [3.034, 9.05, 19.169], [3.616, 2.25, 23.555], [8.873, 2.256, 23.536], [10.166, 7.506, 23.902], [7.725, 0.509, 23.971], [10.122, 5.755, 21.948], [3.616, 5.751, 23.553], [4.868, 9.256, 21.972], [0.962, 7.397, 20.336], [2.902, 7.835, 17.328], [2.468, 7.5, 23.971], [9.1, 6.996, 19.075], [2.469, 4.001, 23.971], [4.912, 7.502, 23.928], [1.037, 0.501, 22.436], [3.684, 4.28, 19.698], [2.183, 3.663, 18.469], [1.037, 4.001, 22.433], [5.726, 0.575, 20.336], [2.468, 0.5, 23.976], [7.304, 3.634, 18.384], [8.873, 5.755, 23.535], [4.163, 1.59, 16.857], [0.943, 3.77, 20.203], [10.167, 4.003, 23.904], [6.17, 3.938, 20.282], [10.164, 0.506, 23.903], [4.912, 4.004, 23.929], [5.802, 7.57, 20.36], [4.869, 2.258, 21.972], [6.802, 8.971, 18.396], [4.316, 6.696, 18.17], [5.126, 9.369, 19.544], [1.029, 5.364, 18.091], [2.151, 2.25, 22.157], [7.715, 7.332, 17.798], [1.036, 7.502, 22.433], [8.872, 9.255, 23.536], [0.223, 1.9, 15.484], [7.396, 5.756, 22.156], [10.208, 10.292, 18.498], [0.889, 8.323, 17.598], [7.727, 7.506, 23.97], [6.281, 4.007, 22.454], [10.122, 9.256, 21.948], [5.685, 2.408, 18.252], [0.939, 0.664, 20.375], [6.273, 1.459, 13.181], [7.254, 2.896, 14.614], [6.685, 6.728, 15.898], [9.035, 6.304, 16.244], [9.102, 4.06, 19.32], [4.916, 10.435, 17.759], [7.961, 6.376, 15.079], [7.136, 0.335, 17.077], [6.695, 5.678, 18.491], [4.982, 6.749, 12.012], [6.14, 0.018, 13.597], [4.824, 5.265, 16.203], [0.706, 5.646, 15.943], [0.885, 4.917, 11.344], [9.712, 4.939, 12.607], [8.02, 5.048, 14.32], [5.801, 1.612, 15.802], [7.154, 10.062, 14.665], [6.377, 9.61, 12.31], [8.292, 7.484, 14.12], [8.793, 8.939, 16.68], [9.457, 9.32, 14.084], [3.42, 3.586, 16.831]]}, "structure_after_r2SCAN": {"cell_angstrom": [10.5, 10.5, 29.0], "elements": "O Si Si Si O O O Si O O O O O O O Si O O Si Si O O Si O O Si O O Si O Si O Si O Si O O O Si O O O O O Si Si O O O Si O O O O Si O O Si O O O O O Si O Si O Si Si Si O O O O Hf O O O Hf Hf O Hf O Hf Hf O O Hf O O O O Hf O O O O Hf Hf O O O Hf O O Hf O O O O Hf O Hf Hf O O Hf Hf Hf O O O O O O O O O Hf O O Hf Hf Hf Hf O O O O Hf O O O O Sm O O O O P Sm O O P Sm Sm O Sm O O O O O O Sm O", "tags": "0001010110010101001110110111000101111000000100001001010101111010110001011212121111122222121211121222222211212221121212112122121111212212112221111111111111111111111111", "positions_angstrom": [[7.743, 0.365, 5.358], [9.655, 6.299, 7.977], [7.18, 1.645, 6.233], [8.056, 7.068, 10.552], [1.966, 5.513, 5.56], [2.652, 4.226, 9.335], [10.245, 7.582, 7.192], [2.471, 9.067, 10.107], [1.837, -0.071, 10.677], [6.762, 8.245, 5.164], [7.498, 1.3, 7.811], [10.164, 1.437, 10.685], [8.402, 5.485, 7.326], [4.319, 10.149, 13.384], [0.429, 5.288, 7.898], [9.513, 1.542, 12.172], [3.124, 0.401, 6.584], [3.268, 7.054, 7.322], [10.07, 9.49, 16.956], [3.965, 5.626, 12.776], [6.586, 7.726, 10.168], [9.973, 4.476, 5.606], [5.024, 7.433, 10.57], [8.64, 8.409, 11.362], [5.882, 6.712, 7.151], [1.635, 7.69, 12.688], [1.847, 9.203, 13.344], [7.378, 10.33, 9.888], [1.796, 0.036, 7.454], [5.55, 1.588, 6.034], [4.544, 6.226, 7.909], [0.222, 7.241, 13.406], [3.195, 3.532, 8.001], [9.123, 6.892, 9.358], [2.215, 3.977, 10.854], [7.985, 5.749, 11.38], [2.05, 2.359, 10.796], [1.057, 1.199, 8.349], [6.973, 10.341, 8.36], [4.412, 6.795, 5.024], [4.245, 4.676, 7.527], [9.366, 8.758, 5.172], [4.045, 2.17, 8.11], [2.659, 6.544, 13.229], [7.913, 9.271, 5.753], [8.308, 4.665, 5.929], [7.144, 5.593, 5.125], [2.264, 9.379, 8.5], [3.451, 4.434, 11.813], [2.872, 6.86, 5.745], [5.365, 10.351, 8.002], [4.572, 6.343, 9.49], [7.734, 9.245, 7.401], [4.055, 8.74, 10.38], [6.051, 6.814, 5.539], [2.567, 0.723, 15.134], [7.751, 3.126, 5.903], [7.647, 9.688, 11.304], [-0.025, 1.178, 13.428], [3.418, 8.734, 15.334], [0.058, 10.369, 15.703], [1.903, 3.441, 6.989], [1.718, 7.914, 11.057], [0.908, 4.65, 6.466], [4.717, 4.972, 14.038], [2.988, 9.889, 14.31], [0.64, 10.018, 6.483], [0.274, 8.526, 5.992], [4.538, 0.976, 7.152], [1.152, 1.257, 10.049], [1.712, 7.989, 5.354], [8.529, 0.197, 12.242], [0.323, 2.365, 17.478], [1.943, 5.683, 21.91], [9.877, 2.033, 19.275], [9.916, 2.188, 21.704], [8.465, 1.773, 15.423], [1.944, 9.184, 21.913], [4.477, 2.294, 19.67], [4.977, 5.786, 19.588], [8.679, 2.865, 12.498], [10.108, 5.608, 19.508], [2.649, 6.385, 16.327], [3.409, 9.182, 23.311], [6.074, 0.44, 22.209], [7.189, 2.191, 21.911], [4.661, 5.689, 21.727], [6.074, 7.438, 22.209], [0.108, 3.918, 14.743], [4.704, 0.436, 23.683], [6.661, 3.892, 16.361], [7.519, 3.94, 23.728], [0.843, 9.214, 19.52], [8.095, 1.728, 18.39], [2.879, 1.839, 18.6], [7.186, 9.189, 21.914], [2.776, 9.078, 19.108], [3.409, 2.182, 23.311], [8.666, 2.188, 23.292], [9.958, 7.438, 23.658], [7.518, 0.441, 23.726], [9.914, 5.687, 21.704], [3.408, 5.683, 23.309], [4.661, 9.188, 21.728], [0.747, 7.301, 20.101], [2.932, 8.188, 17.137], [2.261, 7.432, 23.727], [8.866, 6.956, 18.826], [2.261, 3.933, 23.727], [4.704, 7.434, 23.684], [0.829, 0.433, 22.192], [3.557, 4.415, 19.085], [1.906, 3.658, 18.15], [0.829, 3.933, 22.189], [5.46, 0.504, 20.058], [2.261, 0.432, 23.732], [7.098, 3.541, 18.226], [8.666, 5.687, 23.291], [3.796, 1.483, 16.598], [0.784, 3.728, 19.965], [9.959, 3.934, 23.66], [5.91, 3.869, 20.039], [9.956, 0.438, 23.659], [4.704, 3.936, 23.685], [5.792, 7.531, 20.172], [4.662, 2.19, 21.728], [6.614, 9.029, 18.166], [4.338, 7.16, 18.138], [4.908, 9.224, 19.339], [0.643, 5.251, 17.801], [1.944, 2.182, 21.913], [7.468, 7.352, 17.583], [0.828, 7.434, 22.189], [8.665, 9.187, 23.291], [-0.127, 2.008, 15.345], [7.188, 5.688, 21.912], [9.891, 10.214, 18.374], [0.804, 8.433, 17.338], [7.519, 7.437, 23.726], [6.074, 3.938, 22.21], [9.914, 9.188, 21.704], [5.482, 2.213, 17.991], [0.735, 0.615, 20.152], [6.038, 1.365, 12.824], [6.821, 2.978, 14.258], [6.451, 6.769, 15.715], [8.8, 6.336, 16.035], [8.855, 3.998, 19.209], [4.404, 10.16, 17.447], [7.723, 6.42, 14.889], [6.874, 0.39, 16.795], [6.451, 5.624, 18.226], [4.907, 6.721, 12.009], [5.842, -0.04, 13.312], [4.636, 5.218, 16.226], [0.612, 5.888, 15.618], [0.87, 4.673, 11.327], [9.614, 4.93, 12.555], [7.727, 5.105, 14.136], [5.366, 1.61, 15.495], [6.704, 10.032, 14.502], [6.269, 9.474, 12.138], [8.05, 7.53, 13.929], [8.654, 8.909, 16.415], [9.396, 9.294, 13.951], [3.044, 3.442, 16.472]]}, "notes_on_the_results": {"known_limit": "Where our DFT code holds a lanthanide's 4f shell in the core, it uses pslibrary's PAW files with an added f projector. That projector was set by agreement with VASP, so a repeat in VASP isn't wholly independent. "}, "run_times": ["melt and quench of 2 cells with the learned potential PET-MAD, 64 runs (166 atoms): 2,978 to 6,451 s each on 4 vCPUs (AMD EPYC, Intel Xeon).", "r²SCAN relaxation in our DFT code, 128 runs (166 atoms): 169 to 1,270 s each on 16 vCPUs (AMD EPYC, Intel Xeon).", "HSE06 single point in our DFT code, 3 runs (166 atoms): 434 to 578 s each on 16 vCPUs (AMD EPYC)."]}